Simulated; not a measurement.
{"formula": "Sn", "space_group": "I4_1/amd", "property": "electron–phonon coupling and superconductivity", "method": {"name": "Harmonic phonons and their coupling to the electrons by linear response in PBEsol, with spin–orbit coupling, and then the isotropic Eliashberg equations, with an assumed μ* of 0.13, the conventional value (arXiv:cond-mat/9604124), which we take at the phonons' root mean square energy", "program": "dft", "known_error": "In our tests on 11 heavy superconductors it gave 0.4 to 3.4 times the measured transition temperatures, and typically 0.8 times."}, "notes": ["The mesh of phonons stands for a supercell 15 Å wide. The electrons' smearing of 0.4 eV, with which the phonons were calculated, can hide a weak charge-density wave.", "Our own script gets the gap at 0 K, which is Δ and not 2Δ, from the isotropic transition by Mitrović's fit, the coherence length from that gap, and the penetration depth from λ and the plasma energy, as means over directions for a crystal without defects.", "It's in PBEsol since the DFT code's linear response in r²SCAN doesn't take spin–orbit coupling.", "The remaining notes are on the crystal's structure and ground state.", "A real form can lie above another if it is made at high pressure or temperature. DFT can also misrank two forms, as r²SCAN puts rutile above anatase, and hcp Co above bcc.", "r²SCAN puts grey tin, the reference for Sn, about 0.1 eV per atom too far below white tin, the metal (against the real difference in Mehl et al., arXiv:2010.07168). So a metal's formation energy can be about 0.1 eV too high for each Sn atom, as our fit to measured intermetallics also finds, with a wide scatter. That changes its energy above the hull only where elemental Sn is a competing phase."], "caution": "Some of these results are doubtful; see the notes after them.", "structure": {"origin_choice": 2, "cell": {"a": 5.881, "c": 3.19}, "sites": [["Sn", "4a", 0, 0.75, 0.125]], "relaxed_in": "r²SCAN", "starting_structure": "a measured one from the Crystallography Open Database"}, "values": {"electron_phonon_coupling_lambda": 0.77, "three_lowest_branches_share_of_lambda_percent": 64, "most_strongly_coupled_share_of_the_zone_that_gives_half_of_lambda_percent": 42, "superconducting_temperature_K": 2.8, "superconducting_temperature_at_other_mu_star_K": {"0.10": 3.7, "0.16": 2.1}, "superconducting_temperature_anisotropic_K": 2.9, "superconducting_temperature_by_mcmillans_formula_K": 3.1, "superconducting_temperature_by_allen_and_dynes_formula_K": 3.2, "superconducting_gap_meV": 0.44, "gap_spread_percent": 44, "london_penetration_depth_nm": 29, "coherence_length_nm": 360, "sommerfeld_coefficient_with_phonon_enhancement_mJ_per_K2_per_mol_of_formula_units": 1.9, "states_of_both_spins_at_fermi_level_per_eV_per_atom": 0.47, "plasma_energy_eV": 9.0, "root_mean_square_fermi_speed_1e6_m_per_s": 1.34, "coupling_weighted_logarithmic_mean_phonon_energy_meV": 7.8, "coupling_weighted_root_mean_square_phonon_energy_meV": 10, "lambda_times_mean_square_phonon_energy_meV2": 78, "phonon_energy_below_which_half_of_lambda_lies_meV": 8.6, "highest_phonon_energy_meV": 17}, "measured": ["The measured resistivity is 13.08 μΩ cm, along c, at 273 K, on a single crystal (assessed by Hall, NBS Technical Note 365, 1968).", "The measured resistivity is 9.01 μΩ cm, in the basal plane, at 273 K, on a single crystal (assessed by Hall, NBS Technical Note 365, 1968).", "The measured electron–phonon coupling is 0.72 (quoted by Talantsev, arXiv:2212.02396, 2022).", "The measured superconducting critical temperature is 3.72 K (quoted by Deakin et al., arXiv:cond-mat/0208313, 2002).", "The measured Sommerfeld coefficient is 1.78 mJ/K² per mole of formula units, from the heat capacity (quoted by Wikipedia).", "A measured resistivity includes scattering by defects, and in a magnet by spins.", "The coupling isn't measured directly. It is fitted to a tunnelling spectrum, or worked out from the critical temperature with an assumed Coulomb repulsion.", "A measured coefficient includes the enhancement of the electrons' mass by phonons and by spin fluctuations.", "Measured: Sommerfeld coefficient 1.74 mJ/(K²·mol of atoms).", "Measured: Sommerfeld coefficient 1.82 mJ/(K²·mol of atoms) (white, low-temperature calorimetry).", "Measured: electron–phonon coupling constant 0.72 (tunnelling).", "Measured: electron–phonon coupling constant 0.6 (by McMillan's formula, inverted McMillan formula from Tc and the Debye temperature).", "Measured: electron–phonon coupling constant 0.72 (inversion of superconducting tunnelling spectra).", "Measured: superconducting temperature 3.7 K (bulk).", "Measured: superconducting temperature 3.72 K (bulk).", "Measured: superconducting temperature 3.72 K (zero field)."], "ground_state": {"method": "r²SCAN", "program": "dft", "energy_above_hull_meV_per_atom": 126, "magnetic_order": "none"}, "notes_on_the_results": {"notes": ["The values aren't for the structure given, but for the one to which it relaxes again in PBEsol without spin–orbit coupling, where its volume is 2.5% smaller.", "The anisotropic transition temperature is from equations that let the gap vary over the Fermi surface, and follow the density of states away from the Fermi level. At a quarter of that temperature, the middle 90% of the states at the Fermi level have gaps of 0.34 to 0.54 meV, a spread of 44% of their mean.", "With an eighth of the points on the mesh for the Fermi surface, λ comes out within 1%, and the transition within 0.1 K. The full mesh's density of states is within 3% of the converged one. A narrower mesh of phonons, which stands for a supercell 12 Å wide, gave a λ that differs by 1%. Plainly interpolated, some phonons would be imaginary, and only their correction on a finer mesh of k-points makes them real, so λ is rougher than usual.", "The remaining notes are on the crystal's structure and ground state.", "Another structure of this formula, a measured one (COD 9008568) in space group Fd-3m, lies 126 meV per atom below the crystal."]}, "run_times": {"this_property": ["PBEsol single point (2 atoms, 160 k-points): 1 s on 4 vCPUs (AMD EPYC).", "PBEsol relaxation, 2 runs (2 atoms, 5 steps): 15 s (2,048 k-points) and 28 s (4,320 k-points) on 4 vCPUs (Intel Xeon).", "PBEsol+SOC DFPT electron–phonon coupling with its ground state, Boltzmann resistivity and Eliashberg equations, 2 runs (2 atoms): 9.6 min (648 k-points, 24-point q-mesh, 17,496-point fine k- and q-mesh) and 14 min (1,215 k-points, 45-point q-mesh, 23,040-point fine k- and q-mesh) on 60 vCPUs.", "Together these used 24 vCPU-hours."]}}